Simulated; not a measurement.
{"formula": "Rb5InPb8", "space_group": "R-3m", "property": "spin–orbit splittings at the band edges", "method": {"name": "r²SCAN with spin–orbit coupling", "program": "dft", "known_error": "In our tests on 11 semiconductors with no atom heavier than tellurium, r²SCAN's split-off energies were typically 5% under the measured ones (in Carrier and Wei, arXiv:cond-mat/0403409), while its gaps are usually too narrow, and its spin splittings have had only one test against measurement (Sakano et al., arXiv:1205.3005)."}, "notes": ["The bands, and so the gap, were made self-consistent with spin–orbit coupling, with no atom moved.", "The crystal has an inversion, which with time reversal keeps every level twofold, so no band's spins are split.", "Coordinates of k are in the reciprocal axes of the conventional cell.", "The remaining notes are on the crystal's structure and ground state.", "Without spin–orbit coupling, the gap in r²SCAN of a compound of Pb, Bi or Po can be far wider than the real one, as it is in PbTe and Bi₂Te₃."], "structure": {"cell": {"a": 7.095, "c": 38.79}, "sites": [["Rb", "3a", 0, 0, 0], ["Rb", "6c", 0, 0, 0.181], ["Rb", "6c", 0, 0, 0.2798], ["In", "3b", 0, 0, 0.5], ["Pb", "6c", 0, 0, 0.3747], ["Pb", "18h", 0.157, 0.843, 0.5645]], "relaxed_in": "r²SCAN", "starting_structure": "a calculated one from the Materials Cloud three-dimensional crystals database, as copied in the data set Massive Atomic Diversity"}, "values": {"r²SCAN_gap_without_the_coupling_eV": 0.3, "r²SCAN_gap_with_the_coupling_eV": 0.39, "valence_top_at": "zone-boundary point k = (0.5, 0, 0.5)", "conduction_bottom_at": "zone-boundary point k = (0.5, 0, 0.5)", "valence_spin_splitting_meV": 0, "valence_spin_splitting_coefficient_α_eV_Å": 0, "conduction_spin_splitting_meV": 0, "conduction_spin_splitting_coefficient_α_eV_Å": 0}, "ground_state": {"method": "r²SCAN", "program": "dft", "energy_above_hull_meV_per_atom": 0, "magnetic_order": "none"}, "notes_on_the_results": {"notes": ["Without the coupling, neither edge is a threefold level that lies clear of the other bands, so no split-off energy is given."]}, "run_times": {"this_property": ["r²SCAN+SOC single point with band energies (14 atoms, 32 k-points, with a search for the band edges over many further k-points): 20 s on 16 vCPUs (AMD EPYC)."]}}